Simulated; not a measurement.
{"formula": "SrBi2Sb", "space_group": "P4/mmm", "property": "Bader charges", "method": {"name": "r²SCAN+rVV10, with Bader's analysis of the density", "program": "our DFT code", "known_error": "In our tests on over 100 crystals, our DFT code's and VASP's mean charges of an element differed by 0.01 e in the median, and by about 0.3 e at most, in perchlorates, where our DFT code's match a calculation with all the electrons."}, "notes": ["A Bader charge is not an oxidation state: in a salt it's usually smaller, and in an alloy it also counts how the atoms share the space.", "Our own script averages the atoms' charges, and gives any maximum of the density on a bond between two like atoms of a non-metal or metalloid to those atoms.", "Electrons between the atoms, as in an electride, count as an atom's unless the density has a maximum there.", "The values leave out spin–orbit coupling."], "values": {"mean_charges_e": {"Sr": 1.35, "Bi": -0.33, "Sb": -0.68}, "mean_basin_volumes_Å3": {"Sr": 19.4, "Bi": 34.0, "Sb": 35.3}}, "structure": {"cell": {"a": 4.876, "c": 5.161}, "sites": [["Sr", "1a", 0, 0, 0], ["Bi", "2e", 0, 0.5, 0.5], ["Sb", "1c", 0.5, 0.5, 0]], "relaxed_in": "r²SCAN+rVV10", "starting_structure": "a calculated one from the Alexandria database"}, "ground_state": {"method": "r²SCAN+rVV10", "program": "our DFT code", "energy_above_hull_meV_per_atom": 89, "magnetic_order": "none"}, "run_times": {"this_property": ["Our DFT code, r²SCAN+rVV10 single point with Bader charges (4 atoms, 1,764 k-points): 21 s on 4 vCPUs (AMD EPYC)."]}}